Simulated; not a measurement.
{"formula": "Y2OS2", "space_group": "P2_1/c", "property": "surface energy and band edges", "of": {"face": "(1 0 -2)", "termination": "S, with Y at 0.55 Å beneath it as cut"}, "method": {"name": "r²SCAN on a slab, with HSE06 for the band edges that are marked so", "program": "dft", "known_error": "In our tests on ten faces, ionisation energies were on average 0.4 eV off in HSE06 and 0.8 in r²SCAN, and up to 1.1 and 1.7 too low (MgO), and seven faces' affinities 0.3 and 0.4 eV off on average, and up to 0.9 and 1.2; the surface energy is untested."}, "notes": ["The cut isn't flat, but goes round some atoms.", "The cut breaks 13.8 Y–S (2.77 to 3.17 Å) and 3.4 Y–O (2.25 Å) bonds per nm², for the two new faces together.", "The slab is bare and stoichiometric. A learned potential (PET-OMat) chose its cut and starting positions, from which r²SCAN relaxed it, with its middle held. A reconstruction may have been missed.", "The remaining notes are on the crystal's structure and ground state.", "The gap in r²SCAN is typically 20 to 30% too narrow, by our tests."], "structure": {"cell": {"a": 8.282, "b": 6.89, "c": 6.866, "beta": 99.48}, "sites": [["Y", "4e", 0.0757, 0.1444, 0.3217], ["Y", "4e", 0.3612, 0.5541, 0.2497], ["O", "4e", 0.1166, 0.0872, 0.6494], ["S", "4e", 0.1801, 0.6335, 0.5758], ["S", "4e", 0.4241, 0.2234, 0.4694]], "relaxed_in": "r²SCAN", "starting_structure": "a measured one from the Crystallography Open Database", "slab": {"atoms": 120, "thickness_A": 20.0, "surface_cell": {"a": 6.89, "b": 16.85, "gamma": 90.0}}}, "values": {"surface_energy_J_per_m2": 0.8, "ionisation_energy_eV": 5.78, "electron_affinity_eV": 2.83, "ionisation_energy_hse06_eV": 6.17, "electron_affinity_hse06_eV": 2.59, "gap_at_face_eV": 2.95, "tensile_surface_stress_averaged_over_directions_N_per_m": 1.1, "outer_atoms_move_out_from_slab_middle_A": {"S": -0.11}}, "ground_state": {"method": "r²SCAN", "program": "dft", "energy_above_hull_meV_per_atom": 11, "magnetic_order": "none"}, "run_times": {"this_property": ["The learned potential PET-OMat, first guess at the structure, which DFT may not use (20 atoms): 14 s on 4 vCPUs (AMD EPYC).", "The learned potential PET-OMat, screening and relaxations of candidate slabs, 4 runs: from 61 s (at most 128 atoms, 1 face) to 7.7 min (at most 128 atoms, 15 faces) on 16 vCPUs, summing to 14 min.", "r²SCAN relaxation in a fixed cell, 6 runs (cell with vacuum): from 15 s (40 atoms, 9 k-points, 5 steps) to 62 s (120 atoms, 3 k-points, 7 steps) on 16 vCPUs, summing to 3.3 min.", "r²SCAN single point, 8 runs (cell with vacuum): from 11 s (40 atoms, 9 k-points) to 57 s (120 atoms, 6 k-points) on 16 vCPUs (AMD EPYC), summing to 3.1 min.", "r²SCAN single point, 4 runs: from 11 s (20 atoms, 3×3×3 k-mesh) to 30 s (40 atoms, 4 k-points, cell with vacuum) on 4 vCPUs (AMD EPYC), summing to 70 s.", "r²SCAN single point with band energies, 3 runs (cell with vacuum): from 36 s (60 atoms, 9 k-points, bands at 16 k-points) to 3.0 min (120 atoms, 6 k-points, bands at 14 k-points) on 16 vCPUs (AMD EPYC), summing to 4.4 min.", "r²SCAN single point with band energies, 2 runs (20 atoms, bands at 1 k-point): 10 s (3×3×3 k-mesh) and 15 s (24 k-points) on 4 vCPUs (AMD EPYC).", "HSE06 single point with band energies (20 atoms, 24 k-points, bands at 1 k-point): 29 s on 16 vCPUs (AMD EPYC).", "HSE06 single point (80 atoms, 2 k-points, cell with vacuum): 39 min on 32 vCPUs (AMD EPYC).", "HSE06 single point, 2 runs (40 atoms, 4 k-points, cell with vacuum): 8.3 to 11 min each on 16 vCPUs (AMD EPYC).", "Together these used 33 vCPU-hours.", "These runs were for 3 cuts of its faces together."]}}